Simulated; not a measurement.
{"title": "On β-ZrF₄(100), one Zr atom takes 4 HCOO in exchange for the surface's halide", "sort": "ligand exchange", "process": "A model of a step in thermal atomic layer etching. Materials and reagents are varied systematically, so this pair needn't be a known or workable etch.", "surface": "β-ZrF₄(100). The reacting atom is one of the top Zr atoms, chosen for its low coordination. It starts with 6 F as neighbours, of which 1 F is terminal.", "notation": "Each energy is that of its equation's right side less the left, so it's negative where energy is released. What isn't in square brackets is a gas.", "series": [{"series": "On fluorides and fluorinated surfaces, a metal atom takes 4 HCOO in exchange for the surface's halide", "what_changes": "the surface", "here": "β-ZrF₄(100)"}, {"series": "On surfaces of ZrF₄, a metal atom takes 4 HCOO in exchange for the surface's halide", "what_changes": "the face or the site", "here": "β-ZrF₄(100)"}, {"series": "On β-ZrF₄(100), one Zr atom takes 4 of an anionic ligand in exchange for the surface's halide", "what_changes": "the ligand", "here": "HCOO"}, {"series": "On β-ZrF₄(100), one Zr atom takes one HCOO after another", "what_changes": "their number", "here": 4}, {"series": "On fluorides and fluorinated surfaces, a metal atom takes as many HCOO as its valence", "what_changes": "the surface", "here": "β-ZrF₄(100)"}], "method": {"slab": "The slab was cut from the crystal, at r²SCAN+rVV10's lattice, as a stoichiometric and nonpolar one whose ending the learned potential PET-MAD chose. Both its sides were relaxed in r²SCAN+rVV10 before its lowest atoms were held. For this record DFT relaxed all but the 54 held atoms of the slab's 160 (Zr₃₂F₁₂₈), in a periodic cell of 12.59 by 12.59 Å at 75° (1.54 nm²) that is 32.5 Å high.", "dft": "Plane-wave PAW DFT in our DFT code, with a cutoff of 570 eV (around which the plane waves fade out), the Γ point alone, Gaussian smearing of 0.02 eV and a dipole correction. Each gas is one molecule in a box, at the same cutoff. Structures were converged on r²SCAN+rVV10's own forces, to 0.03 eV/Å unless a doubt says otherwise, by our optimiser, in which a learned potential only chooses the next point. Each energy is then a single point with a search for lower electronic states, magnetic ones included. The values in HSE06-D3(BJ), rev-vdW-DF2, RPBE and ωB97M-V are such single points on r²SCAN+rVV10's structures, and not those methods' own minima or saddles. RPBE has no dispersion term, so can put a state that dispersion binds, as it does a large adsorbed molecule, far too high.", "search": "Each changed surface was searched with the potential PET-MAD-S 1.6, learned from r²SCAN without spin, with D3(BJ) added, in 432 to 624 relaxations from random starts, short hot dynamics, ligands placed anew and hops of anions. Only forms in which every ligand is whole and bonded to the reacting atom, and no other metal atom has moved by over 1.6 Å, were counted. Those counts include a deeper search, from new starts and with more moves of anions, for the surface with 3 HCOO on its Zr atom and 3 F fewer, the surface with 4 HCOO on its Zr atom and 4 F fewer and the surface without its Zr atom and 4 F. The vacancy was also searched without the limit on moves, which gained 0.1 eV at most. Molecules' shapes and spins were searched with the learned potential OrbMol-v2. DFT relaxed the lowest one or few of each, and its own lowest is given. A lower form may exist.", "crystal": "The bulk crystal is ZrF₄ in the space group C2/c, relaxed in r²SCAN+rVV10, with a 3×3×4 mesh of k-points."}, "known_errors": ["This sort missed our check against the temperatures at which chlorosilanes and TiCl₄ begin to etch fluoride powders, which tests only an order. Over 17 cases, the energy of an atom's whole removal from one flat face in r²SCAN+rVV10 put 28 of 38 like pairs (74%) in the measured order, where the mark was 75% and chance gives 50%. Those cases rest on seven slabs, and no other ligand or sort of surface was tested.", "A search with twice the effort and another seed led DFT to a form of one of the changed surfaces over 0.1 eV lower in 11 of 46 repeated cases (by up to 1.33 eV). Those repeats were made without any deeper search. On halides, slabs with 1.5 to 2.1 times the atoms changed 12 cases' energies by 0.076 eV on average (2.1% of their mean size), and by at most 0.22. VASP, on the same structures and where it found the same total moments, changed 26 cases' energies by 0.035 eV on average (1.3% of their mean size), and by at most 0.18. A finer k-mesh changed 24 cases' energies by 0.007 eV on average (0.2% of their mean size), and by at most 0.08.", "With two or more ligands on the atom, one search alone can miss a far lower form. ", "Molecules and crystals passed our check of the changes between like cases, against measured or tabulated enthalpies, which include the vibrations that these energies lack. r²SCAN+rVV10's mean errors, with their shares of the enthalpies' mean size, were 0.17 eV (5%) for 19 sublimations of halides, 0.10 eV (9%) for 13 gaseous dimers and adducts, 0.31 eV (33%) for 9 gas reactions that each exchange two to four F for Cl (half of it from InF₃ alone) and 0.33 eV (35%) for 4 reactions that form gaseous acetylacetonates. In the first two groups its values mostly lie above the enthalpies. On r²SCAN+rVV10's structures the four shares were 4, 8, 50 and 52% in HSE06-D3(BJ); 11, 10, 39 and 46% in rev-vdW-DF2; 43, 42, 41 and 53% in RPBE; 4, 5, 35 and 24% in ωB97M-V.", "Energies are electronic ones, extrapolated to no smearing, with no zero-point, thermal or entropy terms and no spin–orbit coupling. They hold for this slab and coverage, and the slab's size wasn't varied for this case.", "These are differences between minima. No barrier was calculated, nor any decomposition of the ligands, and each gas is the one written molecule, though some would condense or form larger ones."], "values": [{"quantity": "energy to take up the last ligand from its acid", "definition": "[the surface with 3 HCOO on its Zr atom and 3 F fewer] + HCOOH → [the surface with 4 HCOO on its Zr atom and 4 F fewer] + HF", "eV": {"r²SCAN+rVV10": 0.59, "HSE06-D3(BJ)": 0.78, "rev-vdW-DF2": 0.69, "RPBE": 1.33, "ωB97M-V": 0.59}, "agreement": "The 4 methods with dispersion agree on the sign, and span 0.19 eV, or 32% of r²SCAN+rVV10's value. RPBE, without dispersion, has the same sign as r²SCAN+rVV10."}, {"quantity": "energy for the atom to leave with its ligands", "definition": "[the surface with 4 HCOO on its Zr atom and 4 F fewer] → [the surface without its Zr atom and 4 F] + Zr(HCOO)₄", "eV": {"r²SCAN+rVV10": 4.62, "HSE06-D3(BJ)": 4.05, "rev-vdW-DF2": 3.45, "RPBE": -0.11, "ωB97M-V": 4.74}, "agreement": "The 4 methods with dispersion agree on the sign, and span 1.29 eV, or 28% of r²SCAN+rVV10's value. RPBE, without dispersion, has the opposite sign to r²SCAN+rVV10."}, {"quantity": "energy for the atom to leave as its plain halide", "definition": "[the starting surface] → [the surface without its Zr atom and 4 F] + ZrF₄", "eV": {"r²SCAN+rVV10": 3.45, "HSE06-D3(BJ)": 3.1, "rev-vdW-DF2": 2.56, "RPBE": 0.65, "ωB97M-V": 3.49}, "agreement": "The 4 methods with dispersion agree on the sign, and span 0.93 eV, or 27% of r²SCAN+rVV10's value. RPBE, without dispersion, has the same sign as r²SCAN+rVV10."}, {"quantity": "energy of the whole removal from this site", "definition": "[the starting surface] + 4 HCOOH → [the surface without its Zr atom and 4 F] + Zr(HCOO)₄ + 4 HF", "eV": {"r²SCAN+rVV10": 4.18, "HSE06-D3(BJ)": 3.99, "rev-vdW-DF2": 3.6, "RPBE": 2.5, "ωB97M-V": 4.18}, "agreement": "The 4 methods with dispersion agree on the sign, and span 0.58 eV, or 14% of r²SCAN+rVV10's value. RPBE, without dispersion, has the same sign as r²SCAN+rVV10."}, {"quantity": "energy of the whole removal from the bulk crystal", "definition": "[one Zr atom's share of the bulk crystal] + 4 HCOOH → Zr(HCOO)₄ + 4 HF", "eV": {"r²SCAN+rVV10": 3.32, "HSE06-D3(BJ)": 3.17, "rev-vdW-DF2": 2.93, "RPBE": 2.22, "ωB97M-V": 3.31}, "agreement": "The 4 methods with dispersion agree on the sign, and span 0.39 eV, or 12% of r²SCAN+rVV10's value. RPBE, without dispersion, has the same sign as r²SCAN+rVV10."}], "notes": ["In the search for the surface with 4 HCOO on its Zr atom and 4 F fewer, the learned potential met a form 1.38 eV below its own lowest, in which a ligand broke up or bonded to another atom than a metal's, and which DFT didn't calculate. That form was passed over, so the state may be metastable."], "states": {"about": "All of these are r²SCAN+rVV10's, unless a key names another method. An atom's number is its place in the cell, and a bonded neighbour is any atom within about 1.3 times the sum of the covalent radii. A slab's gap and edges are those of the whole thin slab at its k-points, surface states and underside included, so they aren't the material's own. Where a molecule has no bound empty level, its LUMO is a state of its box. The dipole is the whole cell's, and is positive where its positive end is on top. Numbers differ from state to state. Positions are those of the reacting atom, its ligands and their bonded neighbours, or of the atoms around a vacancy, with the vacuum along +z.", "each": [{"state": "the starting surface", "formula": "Zr₃₂F₁₂₈", "bonded_neighbours_Å": {"Zr25": "F143 1.87, F133 2.02, F110 2.03, F119 2.04, F124 2.05, F116 2.12"}, "bonds_that_tie_it_to_the_surface_Å": {"Zr25": [2.02, 2.03, 2.04, 2.05, 2.12]}, "bader_charges_e": {"Zr25": 2.88}, "gap_eV": {"r²SCAN+rVV10": 5.56, "HSE06-D3(BJ)": 7.06}, "band_edges_from_the_vacuum_eV": {"r²SCAN+rVV10": {"highest_filled": -10.82, "lowest_empty": -5.26}, "HSE06-D3(BJ)": {"highest_filled": -11.98, "lowest_empty": -4.92}}, "dipole_e_Å": 0.01, "positions_Å": "Zr25 15.18 11.83 17.91; F110 17.09 11.22 18.23; F116 15.98 12.85 16.23; F119 13.26 11.81 17.20; F124 15.23 10.32 16.52; F133 14.82 13.74 18.44; F143 14.66 11.03 19.52"}, {"state": "the surface with 3 HCOO on its Zr atom and 3 F fewer", "formula": "Zr₃₂C₃H₃O₆F₁₂₅", "other_starts_relaxed_by_dft_lie_higher_by_eV": [0.39, 0.7, 0.71, 0.79], "bonded_neighbours_Å": {"Zr25": "F146 2.08, F110 2.11, F131 2.13, F112 2.13, F123 2.15, O158 2.13, O162 2.14, O168 2.20"}, "bonds_that_tie_it_to_the_surface_Å": {"Zr25": [2.08, 2.11, 2.13, 2.13, 2.15]}, "ligands'_bonds_to_metal_atoms_Å": ["HCOO: O158–Zr25 2.13, O160–Zr24 2.17", "HCOO: O162–Zr25 2.14, O164–Zr21 2.18", "HCOO: O166–Zr23 2.07, O168–Zr25 2.20"], "rise_from_its_starting_place_Å": 0.06, "bader_charges_e": {"Zr25": 2.89, "O158": -1.26, "O160": -1.26, "O162": -1.26, "O164": -1.26, "O166": -1.25, "O168": -1.23, "sum over the ligands": -1.96}, "gap_eV": {"r²SCAN+rVV10": 4.41, "HSE06-D3(BJ)": 5.75}, "dipole_e_Å": 0.8}, {"state": "the surface with 4 HCOO on its Zr atom and 4 F fewer", "formula": "Zr₃₂C₄H₄O₈F₁₂₄", "other_starts_relaxed_by_dft_lie_higher_by_eV": [0.27, 0.43, 0.65], "bonded_neighbours_Å": {"Zr25": "F110 2.09, F145 2.13, F131 2.16, F112 2.18, F123 2.28, O163 2.19, O157 2.20, O171 2.20, O165 2.38"}, "bonds_that_tie_it_to_the_surface_Å": {"Zr25": [2.09, 2.13, 2.16, 2.18, 2.28]}, "ligands'_bonds_to_metal_atoms_Å": ["HCOO: O157–Zr25 2.20, O159–Zr24 2.14", "HCOO: O161–Zr23 2.09, O163–Zr25 2.19", "HCOO: O165–Zr25 2.38, O167–Zr21 2.07", "HCOO: O169–Zr21 2.16, O171–Zr25 2.20"], "rise_from_its_starting_place_Å": 0.13, "bader_charges_e": {"Zr25": 2.9, "O157": -1.27, "O159": -1.25, "O161": -1.25, "O163": -1.23, "O165": -1.24, "O167": -1.24, "O169": -1.27, "O171": -1.24, "sum over the ligands": -2.64}, "gap_eV": {"r²SCAN+rVV10": 4.08, "HSE06-D3(BJ)": 5.37}, "band_edges_from_the_vacuum_eV": {"r²SCAN+rVV10": {"highest_filled": -8.16, "lowest_empty": -4.08}, "HSE06-D3(BJ)": {"highest_filled": -9.05, "lowest_empty": -3.68}}, "dipole_e_Å": 1.02, "positions_Å": "Zr21 18.46 9.65 17.80; Zr23 11.33 11.22 17.01; Zr24 13.94 15.68 17.97; Zr25 15.23 11.86 18.04; F110 17.18 11.25 17.59; F112 15.90 12.92 16.25; F123 15.35 10.40 16.30; F131 14.07 13.66 17.78; F145 13.38 11.47 17.08; O157 16.50 13.49 18.80; C158 16.67 14.70 19.09; O159 15.88 15.65 18.87; H160 17.63 14.96 19.57; O161 11.68 11.66 19.02; C162 12.58 11.96 19.87; O163 13.80 12.04 19.69; H164 12.21 12.17 20.89; O165 16.37 11.29 20.05; C166 17.50 10.95 20.43; O167 18.41 10.36 19.75; H168 17.77 11.16 21.48; O169 16.65 8.72 18.51; C170 15.43 8.82 18.83; O171 14.71 9.83 18.69; H172 14.96 7.92 19.25"}, {"state": "HCOOH", "formula": "CH₂O₂", "bonded_neighbours_Å": {"H1": "O2 0.97"}, "bader_charges_e": {"H1": 0.59, "O4": -1.21}}, {"state": "HF", "formula": "HF", "bonded_neighbours_Å": {"H1": "F2 0.92"}, "bader_charges_e": {"H1": 0.72, "F2": -0.72}}, {"state": "the surface without its Zr atom and 4 F", "formula": "Zr₃₁F₁₂₄", "other_starts_relaxed_by_dft_lie_higher_by_eV": [0.0, 0.06, 0.11, 0.2], "bonded_neighbours_Å": {"F121": "Zr27 1.91", "F129": "Zr24 1.89", "F109": "Zr21 1.89", "Zr24": "F139 1.89, F129 1.89, F114 2.02, F115 2.12, F140 2.15, F120 2.17", "Zr21": "F109 1.89, F137 1.89, F138 2.05, F110 2.08, F112 2.13, F124 2.15", "Zr23": "F144 1.86, F111 2.04, F113 2.07, F116 2.07, F132 2.08, F123 2.09", "Zr26": "F89 2.03, F69 2.04, F120 2.05, F91 2.05, F67 2.09, F131 2.10, F128 2.11", "F116": "Zr23 2.07, Zr7 2.21"}, "gap_eV": {"r²SCAN+rVV10": 5.34, "HSE06-D3(BJ)": 6.87}, "dipole_e_Å": -0.05, "positions_Å": "Zr21 18.72 9.60 18.00; Zr23 11.12 11.19 16.97; Zr24 13.94 15.61 17.89; Zr26 16.74 14.57 15.05; F109 17.22 10.01 19.06; F116 12.07 10.85 15.17; F121 15.20 10.43 16.27; F129 13.27 13.93 18.42"}, {"state": "Zr(HCOO)₄", "formula": "ZrC₄H₄O₈", "bonded_neighbours_Å": {"Zr1": "8 O at 2.21 to 2.22, C7 2.56, C11 2.56, C15 2.56, C3 2.56"}, "bader_charges_e": {"Zr1": 2.71, "O2": -1.24, "O4": -1.22, "O6": -1.24, "O8": -1.22, "O10": -1.24, "O12": -1.22, "O14": -1.22, "O16": -1.24}, "homo_lumo_gap_eV": {"r²SCAN+rVV10": 4.75, "HSE06-D3(BJ)": 6.11}, "positions_Å": "Zr1 9.51 9.27 9.79; O2 10.41 10.10 11.64; C3 11.04 10.97 10.95; O4 10.91 10.99 9.70; H5 11.69 11.69 11.45; O6 8.33 8.04 8.38; C7 8.77 8.72 7.40; O8 9.58 9.67 7.61; H9 8.45 8.48 6.38; O10 11.33 8.09 9.38; C11 10.94 7.19 10.19; O12 9.85 7.33 10.80; H13 11.56 6.30 10.36; O14 7.69 9.11 11.05; C15 7.28 10.22 10.62; O16 7.96 10.86 9.77; H17 6.32 10.62 10.97"}, {"state": "ZrF₄", "formula": "ZrF₄", "bonded_neighbours_Å": {"Zr1": "F5 1.90, F3 1.90, F2 1.90, F4 1.90"}, "bader_charges_e": {"Zr1": 2.75, "F5": -0.69}}]}, "run_times": ["r²SCAN+rVV10 relaxation in our DFT code, with the learned potential PET-MAD choosing the steps, 20 runs (155 to 172 atoms): 52 to 794 s each on 16 vCPUs (AMD EPYC, Intel Xeon).", "r²SCAN+rVV10 single point in our DFT code, with a search for lower electronic states, 20 runs (155 to 172 atoms): 105 to 450 s each on 16 vCPUs (AMD EPYC, Intel Xeon).", "search for low forms with the learned potential PET-MAD and D3(BJ), 9 runs (155 to 172 atoms): 1,800 to 6,008 s each on 16 vCPUs (AMD EPYC, Intel Xeon).", "search for low forms with the learned potential PET-MAD and D3(BJ), 3 runs (155 to 160 atoms): 2,904 to 3,748 s each on 32 vCPUs (AMD EPYC).", "rev-vdW-DF2 single point in our DFT code, with a search for lower electronic states, 5 runs (155 to 172 atoms): 51 to 337 s each on 16 vCPUs (AMD EPYC, Intel Xeon).", "RPBE single point in our DFT code, with a search for lower electronic states, 5 runs (155 to 172 atoms): 42 to 144 s each on 16 vCPUs (AMD EPYC, Intel Xeon).", "HSE06-D3(BJ) single point in our DFT code, with a search for lower electronic states, 2 runs (155 to 160 atoms): 21 to 23 s each on one H200.", "ωB97M-V single point in our DFT code, with a search for lower electronic states (160 atoms): 59 s on one H200.", "HSE06-D3(BJ) single point in our DFT code, with a search for lower electronic states, 2 runs (169 to 172 atoms): 564 to 1,226 s each on 16 vCPUs (AMD EPYC, Intel Xeon).", "a run of our DFT code that needed more memory, 2 runs (169 to 172 atoms): 2,285 to 2,504 s each on 16 vCPUs (Intel Xeon).", "ωB97M-V single point in our DFT code, with a search for lower electronic states, 2 runs (169 to 172 atoms): 2,586 to 3,111 s each on 32 vCPUs (AMD EPYC 9755).", "search for a molecule's low forms with the learned potential OrbMol-v2, 4 runs (2 to 17 atoms): 11 to 78 s each on 8 vCPUs (AMD EPYC, Intel Xeon).", "r²SCAN+rVV10 relaxation of a molecule in our DFT code, with the learned potential OrbMol-v2 choosing the steps, 4 runs (2 to 17 atoms): 12 to 28 s each on 16 vCPUs (AMD EPYC).", "r²SCAN+rVV10 single point of a molecule in our DFT code, with a search for lower electronic states, 3 runs (2 to 5 atoms): 32 to 44 s each on 8 vCPUs (AMD EPYC).", "rev-vdW-DF2 single point of a molecule in our DFT code, with a search for lower electronic states, 3 runs (2 to 5 atoms): 18 to 21 s each on 8 vCPUs (AMD EPYC).", "RPBE single point of a molecule in our DFT code, with a search for lower electronic states, 3 runs (2 to 5 atoms): 9 to 13 s each on 8 vCPUs (AMD EPYC).", "HSE06-D3(BJ) single point of a molecule in our DFT code, with a search for lower electronic states, 2 runs (2 to 5 atoms): 19 to 28 s each on 8 vCPUs (AMD EPYC).", "ωB97M-V single point of a molecule in our DFT code, with a search for lower electronic states, 2 runs (2 to 5 atoms): 66 to 72 s each on 8 vCPUs (AMD EPYC).", "HSE06-D3(BJ) single point in our DFT code, with a search for lower electronic states (155 atoms): 22 s on one H100.", "ωB97M-V single point in our DFT code, with a search for lower electronic states, 2 runs (155 atoms): 62 to 63 s each on one H100.", "r²SCAN+rVV10 single point of a molecule in our DFT code, with a search for lower electronic states (17 atoms): 41 s on 16 vCPUs (AMD EPYC).", "rev-vdW-DF2 single point of a molecule in our DFT code, with a search for lower electronic states (17 atoms): 23 s on 16 vCPUs (AMD EPYC).", "RPBE single point of a molecule in our DFT code, with a search for lower electronic states (17 atoms): 14 s on 16 vCPUs (AMD EPYC).", "HSE06-D3(BJ) single point of a molecule in our DFT code, with a search for lower electronic states, 2 runs (5 to 17 atoms): 12 to 13 s each on one H200.", "ωB97M-V single point of a molecule in our DFT code, with a search for lower electronic states (17 atoms): 59 s on one H100.", "ωB97M-V single point of a molecule in our DFT code, with a search for lower electronic states (5 atoms): 14 s on one H200.", "r²SCAN+rVV10 single point of the bulk crystal in our DFT code, with a search for lower electronic states (30 atoms): 18 s on 16 vCPUs (AMD EPYC).", "rev-vdW-DF2 single point of the bulk crystal in our DFT code, with a search for lower electronic states (30 atoms): 11 s on 16 vCPUs (AMD EPYC).", "RPBE single point of the bulk crystal in our DFT code, with a search for lower electronic states (30 atoms): 10 s on 16 vCPUs (AMD EPYC).", "HSE06-D3(BJ) single point of the bulk crystal in our DFT code, with a search for lower electronic states (30 atoms): 23 s on one H200.", "ωB97M-V single point of the bulk crystal in our DFT code, with a search for lower electronic states (30 atoms): 36 s on one H200."]}